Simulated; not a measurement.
{"formula": "Ba2ZrS4", "space_group": "I4/mmm", "property": "relaxed structure and ground state", "method": {"name": "r²SCAN-L", "program": "VASP 6.6.1", "in_general": "The crystal is relaxed with density functional theory in VASP, a plane-wave PAW code, using r²SCAN-L, a meta-GGA functional that takes the density's Laplacian in place of the orbitals' kinetic energy, with spin. DFT starts from a learned potential's guess (PET-MAD or PET-OMat) where that lies near the starting structure, and from the starting structure too where the guess goes far. A few collinear magnetic orders are tried wherever a moment survives, and the relaxation keeps the starting symmetry unless such an order lowers it. All this is at 0 K, for perfectly ordered crystals, without zero-point energy, spin–orbit coupling, a Hubbard U or long-range dispersion forces. VASP gives the energies, forces and stresses, and our own optimiser moves the atoms and the cell, with the stress corrected for the finite cutoff. With moments it converges badly in VASP at these settings. In our tests on 16 small magnets a tenth of its runs failed, and only four crystals had a result after four or more hours on 16 CPUs. Four elements that it doesn't take here converged in it to energies that seem too low by over 0.1 eV per atom, and a compound could do the same.", "caveats": ["In our tests this functional took one or more elements, which it isn't run on, to energies that seem too low by over 0.1 eV per atom. A compound could do the same."]}, "values": {"volume_Å3_per_atom": 27.82, "density_g_per_cm3": 4.21, "formation_energy_eV_per_atom": -2.163, "band_gap_eV": 0.84, "least_direct_gap_eV": 1.01, "magnetic_order": "none"}, "structure": {"cell": {"a": 4.971, "c": 15.764}, "sites": [["Ba", "4e", 0, 0, 0.358], ["Zr", "2a", 0, 0, 0], ["S", "4c", 0, 0.5, 0], ["S", "4e", 0, 0, 0.1635]], "relaxed_in": "r²SCAN-L", "starting_structure": "a calculated one from the Materials Project", "before_relaxation": {"space_group": "I4/mmm", "cell": {"a": 4.989, "c": 15.881}, "sites": [["Ba", "4e", 0, 0, 0.3582], ["Zr", "2a", 0, 0, 0], ["S", "4c", 0, 0.5, 0], ["S", "4e", 0, 0, 0.1627]]}}, "notes_on_the_results": {"notes": ["Relaxed Ba₂ZrS₄: space group I4/mmm, 7 atoms in the primitive cell, 27.82 Å³ per atom, 4.21 g/cm³", "Neighbours: Ba has 9 S (1 at 3.07, 4 at 3.34 and 4 at 3.53 Å). Zr has 6 S (4 at 2.49 and 2 at 2.58 Å) [ZrS₆ octahedron]. S1 has 2 Zr at 2.49 Å (180° apart) and 4 Ba at 3.34 Å. S2 has 1 Zr at 2.58 Å and 5 Ba (1 at 3.07 and 4 at 3.53 Å).", "Formation energy: −2.163 eV per atom, from bcc Ba (space group Im-3m), hcp Zr (space group P6_3/mmc) and orthorhombic S₈ (space group Fddd).", "Magnetism: no moments survive from a start with parallel spins.", "Band gap (r²SCAN-L): 0.84 eV, indirect, from the zone-boundary point k = (0.5, 0.5, 0) to Γ. The least direct gap is 1.01 eV, at Γ. Here k is in the reciprocal axes of the conventional cell."]}, "run_times": {"this_calculation": ["VASP, r²SCAN-L single point, 3 runs (7 atoms): from 91 s (100 k-points) to 3.2 min (32 k-points, spin-polarised, light settings) on 4 vCPUs (AMD EPYC), summing to 6.7 min.", "The learned potential PET-OMat, finite-difference Hessian to precondition DFT's relaxation (7 atoms): 8 s on 4 vCPUs (AMD EPYC).", "VASP, r²SCAN-L relaxation (7 atoms, 75 k-points, 3 steps): 2.5 min on 4 vCPUs (AMD EPYC).", "VASP, r²SCAN-L single point with band energies (7 atoms, 100 k-points, bands at 73 k-points): 2.6 min on 4 vCPUs (AMD EPYC).", "Together these used 48 vCPU-minutes."]}}